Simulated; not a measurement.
{"material": "Zr(0001) on ZnF₂(110) (rutile structure)", "family": "metal films on ceramics with which they would react", "design": {"metal": "Zr(0001)", "substrate": "ZnF2(110)"}, "interface": "Zr(0001) on ZnF₂(110) (rutile structure)", "metal_structure": "hcp", "model": "A clean film on a clean face, at 0 K. It is strained to a common cell with at least six of its atoms to a layer, and never to a smaller one or a multiple of that, even where the two lattices match, so it usually meets the face at many different sites. The work of adhesion is the work to part them, or twice the metal's surface energy if that is less. The contact angle follows from it by the Young–Dupré equation.", "method": "r²SCAN+rVV10 with PAW at 450 eV, in the DFT code. The learned potential PET-MAD searched for the face's reconstruction and the film's placing, and DFT relaxed the lowest that it found, with the ceramic's lower half held and the film's outer layers rigid. There is no dipole correction. Each material's crystal and surface energy, and an insulator's band edges, were calculated once beforehand, and aren't among this design's timed runs.", "check_against_measurements": {"summary": "This method failed its check. On 45 pairs that would react, changes in the work of adhesion were 1.3 J/m² from those of liquid drops, mostly read at second hand, where 0.45 was allowed and predicting none gives 0.94. Under half of the large changes had the right sign. The drops' works were divided by 0.78, for temperature. A real drop lies on the products of its reaction, while this film lies on the unreacted crystal. The angle was not scored, and the height and any barrier are unchecked.", "properties": {}}, "known_limit": "The work to part is the strained film's, while the metal's surface energy is the unstrained one. The contact angle, the cap on the work of adhesion and any interface energy therefore mix the two, and may be biased where the strain changes the film's area by over 5%, as it does in this cell. The size of that bias wasn't calculated.", "warnings": ["A barrier below about 1 eV may be no barrier at all, since r²SCAN's Fermi level stops near its own conduction edge, which lies up to 0.8 eV below HSE06's."], "caution": "Some of these results are doubtful; see the notes after them.", "work_of_adhesion_J_per_m2": 2.42, "work_to_part_J_per_m2": 2.42, "work_to_part_before_sides_relax_J_per_m2": 6.72, "work_to_part_by_PET_MAD_J_per_m2": 1.6, "given_back_as_sides_relax_J_per_m2": {"film": 0.18, "ceramic": 4.12}, "contact_angle_degrees": 76, "metal_surface_energy_J_per_m2": 1.95, "ceramic_surface_energy_mean_of_both_faces_J_per_m2": 0.74, "first_layer_above_highest_ceramic_atom_angstrom": 1.01, "first_layer_to_nearest_ceramic_atom": {"Zr–F": {"least_angstrom": 2.13, "mean_angstrom": 2.24, "film_atoms": 13, "film_atoms_near_the_least": 12, "near_means_within_angstrom": 0.35}, "Zr–Zn": {"least_angstrom": 2.71, "mean_angstrom": 3.17, "film_atoms": 13, "film_atoms_near_the_least": 6, "near_means_within_angstrom": 0.35}}, "in_the_top_angstrom_of_a_cell_of_the_bare_face": "1 F", "area_angstrom2": 123.9, "film_principal_strains": [0.0675, -0.0139], "angle_as_laid_between_film_shortest_in_plane_bond_and_face_shortest_repeat_degrees": 8.6, "k_mesh": [3, 2, 1], "electron_barrier_with_HSE06_edges_eV": 0.63, "ceramic_HSE06_gap_on_its_mesh_eV": 6.19, "barrier_range_over_the_middle_atoms_eV": 2.59, "barrier_definition": "The bulk's HSE06 conduction edge, lined up on the electrostatic potential at the slab's middle atoms, less the slab's r²SCAN+rVV10 Fermi level. The range is the span of those atoms' line-ups. That span is between single sites of a thin, relaxed slab, and isn't the mean's error. In 173 test designs the innermost atoms alone moved the mean by at most about 0.25 eV.", "bulk_HSE06_and_r2SCAN_edges_seconds_on_16_CPUs": 20, "crystals": ["ZnF₂ is indexed in P42/mnm, with a = 4.683 Å, c = 3.118 Å, as DFT relaxed it. It started from the Crystallography Open Database's entry 2103615, which PET-MAD relaxed first."], "structure_relaxed_by_PET_MAD": {"cell_angstrom": [[-6.623, 6.237, 0.0], [-6.623, -12.474, 0.0], [0.0, 0.0, 29.457]], "elements": ["F", "F", "F", "F", "F", "F", "F", "F", "F", "F", "F", "F", "F", "F", "F", "F", "F", "F", "Zn", "Zn", "Zn", "Zn", "Zn", "Zn", "Zn", "Zn", "Zn", "Zn", "Zn", "Zn", "F", "F", "F", "F", "F", "F", "F", "F", "F", "F", "F", "F", "F", "F", "F", "F", "F", "F", "F", "F", "F", "F", "F", "F", "Zn", "Zn", "Zn", "Zn", "Zn", "Zn", "Zn", "Zn", "Zn", "Zn", "Zn", "Zn", "F", "F", "F", "F", "F", "F", "F", "F", "F", "F", "F", "F", "F", "F", "F", "F", "F", "F", "F", "F", "F", "F", "F", "F", "Zn", "Zn", "Zn", "Zn", "Zn", "Zn", "Zn", "Zn", "Zn", "Zn", "Zn", "Zn", "F", "F", "F", "F", "F", "F", "Zr", "Zr", "Zr", "Zr", "Zr", "Zr", "Zr", "Zr", "Zr", "Zr", "Zr", "Zr", "Zr", "Zr", "Zr", "Zr", "Zr", "Zr", "Zr", "Zr", "Zr", "Zr", "Zr", "Zr", "Zr", "Zr", "Zr", "Zr", "Zr", "Zr", "Zr", "Zr", "Zr", "Zr", "Zr", "Zr", "Zr", "Zr", "Zr", "Zr", "Zr", "Zr", "Zr", "Zr", "Zr", "Zr", "Zr", "Zr", "Zr", "Zr", "Zr", "Zr"], "positions_angstrom": [[-3.312, 3.115, 5.5], [-9.934, -6.24, 5.5], [-9.934, -3.122, 5.5], [-3.312, -0.003, 5.5], [-9.934, -0.003, 5.5], [-3.312, -3.122, 5.5], [-5.395, 4.676, 6.632], [-12.018, -4.679, 6.632], [-5.395, -7.797, 6.632], [-5.395, 1.558, 6.632], [-5.395, -4.679, 6.632], [-5.395, -1.56, 6.632], [-7.851, -7.797, 6.632], [-7.851, -4.679, 6.632], [-7.851, -1.56, 6.632], [-7.851, -10.916, 6.632], [-7.851, 1.558, 6.632], [-1.228, -1.56, 6.632], [-6.623, -9.356, 6.827], [-6.623, -6.238, 6.827], [-6.623, -3.12, 6.827], [-0.001, -0.001, 6.827], [-6.623, -0.001, 6.827], [-6.623, 3.117, 6.827], [-9.934, -7.799, 6.641], [-9.934, -4.68, 6.641], [-9.934, -1.562, 6.641], [-3.312, 1.556, 6.641], [-3.312, -4.68, 6.641], [-3.312, -1.562, 6.641], [-3.311, 3.117, 8.071], [-9.934, -6.238, 8.071], [-9.934, -3.12, 8.071], [-3.311, -0.001, 8.071], [-9.934, -0.001, 8.071], [-3.311, -3.12, 8.071], [-6.623, -9.355, 8.789], [-6.623, -6.237, 8.789], [-6.623, -3.119, 8.789], [-0.0, -0.0, 8.789], [-6.623, -0.0, 8.789], [-6.623, 3.118, 8.789], [-8.628, -7.796, 10.085], [-8.628, -4.678, 10.085], [-8.628, -1.559, 10.085], [-2.005, 1.559, 10.085], [-8.628, 1.559, 10.085], [-2.005, -1.559, 10.085], [-11.24, -7.796, 10.085], [-11.24, -4.678, 10.085], [-4.617, -7.796, 10.085], [-4.617, 1.559, 10.085], [-4.617, -4.678, 10.085], [-4.617, -1.559, 10.085], [-3.311, 3.118, 10.085], [-9.934, -6.237, 10.085], [-9.934, -3.118, 10.085], [-3.311, 0.0, 10.085], [-3.311, -6.237, 10.085], [-3.311, -3.118, 10.085], [-6.623, -7.796, 10.085], [-6.623, -4.678, 10.085], [-6.623, -1.559, 10.085], [-6.623, -10.914, 10.085], [-6.623, 1.559, 10.085], [-6.623, 4.678, 10.085], [-6.541, -9.417, 11.602], [-6.595, -6.402, 11.587], [-6.479, -3.112, 11.284], [-6.732, 6.296, 11.481], [-6.658, 0.043, 11.38], [-6.749, 3.174, 11.586], [-3.57, 3.079, 12.067], [-9.707, -5.991, 12.105], [-9.996, -3.314, 12.298], [-3.325, -0.151, 12.05], [-3.574, -6.161, 12.114], [-3.22, -3.311, 12.127], [-5.381, 4.828, 12.997], [-11.522, -5.116, 13.749], [-5.33, -7.704, 13.756], [-5.446, 1.435, 13.204], [-5.233, -4.847, 14.237], [-5.471, -1.728, 13.342], [-8.235, -7.97, 13.237], [-7.54, -4.44, 12.957], [-8.079, -1.38, 13.231], [-8.261, -10.912, 13.16], [-8.128, 1.672, 14.12], [-1.563, -1.502, 13.795], [-6.857, -9.446, 13.598], [-6.945, -6.3, 13.606], [-7.072, -2.891, 14.098], [-0.13, 0.119, 13.466], [-6.478, -0.106, 14.084], [-6.46, 3.233, 13.633], [-10.109, -7.661, 12.886], [-9.374, -4.754, 13.733], [-10.038, -1.601, 13.068], [-3.541, 1.444, 13.122], [-3.391, -4.759, 13.434], [-3.544, -1.702, 13.138], [-3.468, 2.396, 15.102], [-10.338, -7.315, 14.981], [-10.862, -3.116, 15.156], [-3.469, -0.198, 14.69], [-3.246, -6.513, 14.698], [-3.465, -3.054, 14.68], [-9.928, 0.204, 16.71], [-13.481, 4.791, 16.656], [-10.552, 3.612, 16.657], [-12.413, -1.898, 16.075], [-9.178, -3.489, 16.433], [-12.819, 1.498, 16.213], [-11.931, -5.19, 15.846], [-15.301, -0.324, 16.23], [-14.344, -7.247, 15.972], [-11.487, -8.622, 16.319], [-14.764, -3.932, 16.257], [-13.925, -10.608, 16.187], [-17.7, -5.655, 16.419], [-11.004, 1.631, 18.969], [-7.851, 0.207, 18.913], [-11.487, 5.017, 19.004], [-13.339, -0.438, 18.739], [-10.353, -1.878, 18.829], [-13.935, 2.807, 18.87], [-12.853, -3.759, 18.675], [-9.938, -5.329, 18.731], [-15.508, -5.773, 18.668], [-12.539, -6.996, 18.631], [-15.955, -2.346, 18.715], [-14.908, -9.009, 18.687], [-11.994, -10.393, 18.831], [-9.854, 0.079, 21.388], [-13.42, 4.876, 21.388], [-10.363, 3.437, 21.388], [-12.401, -1.84, 21.388], [-9.344, -3.279, 21.388], [-12.91, 1.518, 21.388], [-11.891, -5.198, 21.388], [-15.457, -0.401, 21.388], [-14.438, -7.117, 21.388], [-11.382, -8.557, 21.388], [-14.948, -3.759, 21.388], [-13.929, -10.476, 21.388], [-17.495, -5.678, 21.388], [-11.042, 1.678, 23.958], [-7.986, 0.239, 23.958], [-11.552, 5.036, 23.958], [-13.59, -0.241, 23.958], [-10.533, -1.68, 23.958], [-14.099, 3.117, 23.958], [-13.08, -3.599, 23.958], [-10.024, -5.038, 23.958], [-15.627, -5.518, 23.958], [-12.571, -6.958, 23.958], [-16.137, -2.16, 23.958], [-15.118, -8.876, 23.958], [-12.061, -10.316, 23.958]]}, "structure_relaxed_by_DFT": {"cell_angstrom": [[-6.623, 6.237, 0.0], [-6.623, -12.474, 0.0], [0.0, 0.0, 29.457]], "elements": ["F", "F", "F", "F", "F", "F", "F", "F", "F", "F", "F", "F", "F", "F", "F", "F", "F", "F", "Zn", "Zn", "Zn", "Zn", "Zn", "Zn", "Zn", "Zn", "Zn", "Zn", "Zn", "Zn", "F", "F", "F", "F", "F", "F", "F", "F", "F", "F", "F", "F", "F", "F", "F", "F", "F", "F", "F", "F", "F", "F", "F", "F", "Zn", "Zn", "Zn", "Zn", "Zn", "Zn", "Zn", "Zn", "Zn", "Zn", "Zn", "Zn", "F", "F", "F", "F", "F", "F", "F", "F", "F", "F", "F", "F", "F", "F", "F", "F", "F", "F", "F", "F", "F", "F", "F", "F", "Zn", "Zn", "Zn", "Zn", "Zn", "Zn", "Zn", "Zn", "Zn", "Zn", "Zn", "Zn", "F", "F", "F", "F", "F", "F", "Zr", "Zr", "Zr", "Zr", "Zr", "Zr", "Zr", "Zr", "Zr", "Zr", "Zr", "Zr", "Zr", "Zr", "Zr", "Zr", "Zr", "Zr", "Zr", "Zr", "Zr", "Zr", "Zr", "Zr", "Zr", "Zr", "Zr", "Zr", "Zr", "Zr", "Zr", "Zr", "Zr", "Zr", "Zr", "Zr", "Zr", "Zr", "Zr", "Zr", "Zr", "Zr", "Zr", "Zr", "Zr", "Zr", "Zr", "Zr", "Zr", "Zr", "Zr", "Zr"], "positions_angstrom": [[-3.312, 3.115, 5.5], [-9.934, -6.24, 5.5], [-9.934, -3.122, 5.5], [-3.312, -0.003, 5.5], [-9.934, -0.003, 5.5], [-3.312, -3.122, 5.5], [-5.395, 4.676, 6.632], [-12.018, -4.679, 6.632], [-5.395, -7.797, 6.632], [-5.395, 1.558, 6.632], [-5.395, -4.679, 6.632], [-5.395, -1.56, 6.632], [-7.851, -7.797, 6.632], [-7.851, -4.679, 6.632], [-7.851, -1.56, 6.632], [-7.851, -10.916, 6.632], [-7.851, 1.558, 6.632], [-1.228, -1.56, 6.632], [-6.623, -9.356, 6.827], [-6.623, -6.238, 6.827], [-6.623, -3.12, 6.827], [-0.001, -0.001, 6.827], [-6.623, -0.001, 6.827], [-6.623, 3.117, 6.827], [-9.934, -7.799, 6.641], [-9.934, -4.68, 6.641], [-9.934, -1.562, 6.641], [-3.312, 1.556, 6.641], [-3.312, -4.68, 6.641], [-3.312, -1.562, 6.641], [-3.311, 3.117, 8.071], [-9.934, -6.238, 8.071], [-9.934, -3.12, 8.071], [-3.311, -0.001, 8.071], [-9.934, -0.001, 8.071], [-3.311, -3.12, 8.071], [-6.623, -9.355, 8.789], [-6.623, -6.237, 8.789], [-6.623, -3.119, 8.789], [-0.0, -0.0, 8.789], [-6.623, -0.0, 8.789], [-6.623, 3.118, 8.789], [-8.628, -7.796, 10.085], [-8.628, -4.678, 10.085], [-8.628, -1.559, 10.085], [-2.005, 1.559, 10.085], [-8.628, 1.559, 10.085], [-2.005, -1.559, 10.085], [-11.24, -7.796, 10.085], [-11.24, -4.678, 10.085], [-4.617, -7.796, 10.085], [-4.617, 1.559, 10.085], [-4.617, -4.678, 10.085], [-4.617, -1.559, 10.085], [-3.311, 3.118, 10.085], [-9.934, -6.237, 10.085], [-9.934, -3.118, 10.085], [-3.311, 0.0, 10.085], [-3.311, -6.237, 10.085], [-3.311, -3.118, 10.085], [-6.623, -7.796, 10.085], [-6.623, -4.678, 10.085], [-6.623, -1.559, 10.085], [-6.623, -10.914, 10.085], [-6.623, 1.559, 10.085], [-6.623, 4.678, 10.085], [-6.576, -9.413, 11.372], [-6.647, -6.235, 11.407], [-6.621, -3.139, 11.445], [-6.615, 6.214, 11.464], [-6.709, 0.021, 11.274], [-6.706, 3.178, 11.468], [-3.365, 3.116, 12.086], [-9.996, -6.114, 12.054], [-9.798, -3.261, 12.181], [-2.991, 0.068, 12.067], [-3.473, -6.182, 12.097], [-3.066, -3.136, 12.037], [-5.23, 4.386, 13.692], [-10.676, -5.968, 14.738], [-5.307, -7.886, 13.249], [-5.3, 1.345, 12.897], [-5.186, -6.43, 15.278], [-5.257, -1.424, 13.074], [-8.01, -8.085, 13.045], [-5.407, -4.632, 13.629], [-8.024, -1.145, 13.141], [-8.669, -11.218, 14.503], [-9.24, 0.947, 14.76], [-1.489, -1.24, 13.84], [-6.533, -9.562, 13.47], [-7.107, -6.31, 13.37], [-6.731, -2.742, 13.594], [0.158, 0.323, 13.459], [-6.586, 0.18, 14.013], [-6.782, 2.884, 13.504], [-9.99, -7.644, 13.108], [-8.62, -4.406, 14.051], [-9.948, -1.638, 13.171], [-3.476, 1.575, 13.221], [-3.562, -4.608, 13.194], [-3.34, -1.52, 13.15], [-4.138, 2.213, 15.131], [-9.623, -8.188, 15.026], [-11.285, -3.119, 15.243], [-3.644, -0.628, 15.135], [-2.726, -7.708, 15.268], [-3.463, -3.026, 14.509], [-10.15, 0.161, 16.586], [-13.788, 4.868, 16.447], [-10.919, 3.736, 16.4], [-12.713, -1.809, 16.46], [-9.654, -3.222, 16.617], [-13.196, 1.558, 15.802], [-12.251, -5.016, 16.053], [-15.776, -0.136, 16.247], [-14.776, -6.855, 16.023], [-11.833, -8.492, 16.128], [-15.295, -3.622, 16.294], [-14.349, -10.42, 16.149], [-18.076, -5.583, 16.518], [-11.391, 1.721, 18.765], [-8.133, 0.262, 18.802], [-11.853, 5.06, 18.935], [-13.899, -0.196, 18.731], [-10.812, -1.662, 18.907], [-14.199, 2.918, 18.727], [-13.255, -3.781, 18.731], [-10.356, -5.205, 18.807], [-15.844, -5.638, 18.694], [-12.838, -6.988, 18.63], [-16.402, -2.176, 18.739], [-15.378, -8.896, 18.6], [-12.411, -10.173, 18.795], [-10.283, 0.244, 21.346], [-13.849, 5.042, 21.346], [-10.793, 3.602, 21.346], [-12.83, -1.675, 21.346], [-9.774, -3.114, 21.346], [-13.34, 1.684, 21.346], [-12.321, -5.033, 21.346], [-15.887, -0.236, 21.346], [-14.868, -6.952, 21.346], [-11.811, -8.391, 21.346], [-15.377, -3.594, 21.346], [-14.359, -10.31, 21.346], [-17.925, -5.513, 21.346], [-11.472, 1.843, 23.915], [-8.415, 0.404, 23.915], [-11.981, 5.202, 23.915], [-14.019, -0.076, 23.915], [-10.962, -1.515, 23.915], [-14.528, 3.283, 23.915], [-13.51, -3.434, 23.915], [-10.453, -4.873, 23.915], [-16.057, -5.353, 23.915], [-13.0, -6.792, 23.915], [-16.566, -1.995, 23.915], [-15.547, -8.711, 23.915], [-12.491, -10.15, 23.915]]}, "notes_on_the_results": {"warnings": ["This interface has reacted: the film has pulled 1 F out of place, breaking each one's shortest bond to the ceramic. So these works are not those of an intact interface.", "The ceramic's top, from which the height is taken, is at its highest F, and 0.61 Å above the bare face's. Of the atoms in its outer 1 Å, 11 of 12 F have risen by 0.16 to 1.74 Å, 2 of 2 Zn have risen by 0.52 to 0.67 Å and 1 of 12 F has sunk by 0.16 Å.", "Relaxed from where they part, the two sides would give 2.60 J/m². The work to part is less, since a side lies lower when it's relaxed as it was first made.", "The ceramic itself would cleave for less than the work of adhesion, at 1.48 J/m².", "By PET-MAD's energies of known phases, these two would react, by 0.73 eV an atom. This is their contact before any new phase has grown."]}, "run_times": ["search of a film's placings with PET-MAD (160 atoms): 327 s on 16 vCPUs (AMD EPYC).", "r²SCAN+rVV10 relaxation of a slab, 8 runs (52 to 160 atoms): 63 to 4,234 s each on 16 vCPUs (AMD EPYC, Intel Xeon).", "r²SCAN+rVV10 levels of a slab (160 atoms): 192 s on 16 vCPUs (Intel Xeon)."]}